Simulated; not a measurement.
{"formula": "CaNi4Si2", "space_group": "I4/mcm", "property": "electric field gradients and quadrupole couplings", "method": {"name": "r²SCAN", "program": "our DFT code", "known_error": "In our tests on 74 crystals, 83 quadrupole couplings of various elements lay typically 10% from the measured ones, and within 25% four times in five, though small ones can be far off."}, "notes": ["The gradients are for atoms at rest. Vzz is the tensor's principal value of largest size. A coupling is the size of eQVzz/h, for the isotope's tabulated quadrupole moment Q (Stone, IAEA, INDC(NDS)-0833, 2021).", "The gradient at Ni is less sure than the known error says. In our repeats of gradients over 0.3 × 10²¹ V/m² that passed our other checks, our DFT code's and VASP's sizes differed by over a quarter at 17 of 48 sites of Ni and 12 of 44 of Ir, against 4% of all others."], "caution": "Some of these results are doubtful; see the notes after them.", "values": {"sites": {"Ca": {"Vzz_1e21_V_per_m2": 5.79, "asymmetry": 0.0, "Vzz_axis": "along c", "isotope": "43Ca", "quadrupole_coupling_size_MHz": 5.72, "highest_NQR_line_MHz": 1.22}, "Ni": {"Vzz_1e21_V_per_m2": -4.08, "asymmetry": 0.15, "isotope": "61Ni", "quadrupole_coupling_size_MHz": 16.0, "highest_NQR_line_MHz": 8.02}, "Si": {"Vzz_1e21_V_per_m2": -2.47, "asymmetry": 0.99}}}, "structure": {"cell": {"a": 7.214, "c": 7.167}, "sites": [["Ca", "4a", 0, 0, 0.25], ["Ni", "16l", 0.1442, 0.6442, 0.1624], ["Si", "8h", 0.3481, 0.8481, 0]], "relaxed_in": "r²SCAN", "starting_structure": "a calculated one, made by putting other elements into a structure from the Materials Project or the Crystallography Open Database and relaxing it with the learned potential PET-OMat"}, "ground_state": {"method": "r²SCAN", "program": "our DFT code", "energy_above_hull_meV_per_atom": 42, "magnetic_order": "none"}, "notes_on_the_results": {"notes": ["At Ni and Si, a coarser mesh of k-points may change the gradient by up to a quarter, or by 0.04 × 10²¹ V/m² where it is small.", "Where the asymmetry is near 1, Vzz's sign and axis say little."]}, "run_times": {"this_property": ["Our DFT code, r²SCAN single point with electric field gradients (14 atoms, 10×10×10 k-mesh): 15 s on 16 vCPUs (Intel Xeon).", "Our DFT code, r²SCAN single point with electric field gradients (14 atoms, 8×8×8 k-mesh): 41 s on 4 vCPUs (Intel Xeon).", "Together these used 6.7 vCPU-minutes."]}}